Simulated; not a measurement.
{"formula": "BiCd2SbO6", "space_group": "R3", "property": "band gap", "method": {"name": "HSE06, without phonons or spin–orbit coupling, but for the values that name the coupling", "program": "dft", "known_error": "In our tests on 56 compounds of Tl, Pb or Bi, HSE06 without spin–orbit coupling missed the measured gap by 0.5 eV on average, and was usually too wide."}, "notes": ["The change that spin–orbit coupling makes to the gap is from HSE06 made self-consistent with it.", "In our tests on 16 gaps under 4 eV, HSE06 with the coupling was 0.2 eV narrower than measured on average, and it can be 1 eV narrower in an ionic crystal.", "Coordinates of k are in the reciprocal axes of the conventional cell."], "values": {"band_gap_eV": 3.23, "gap_type": "indirect", "valence_top_at": "zone-boundary point k = (0, 0.5, 1)", "conduction_bottom_at": "zone-boundary point k = (0, 0, 1.5)", "least_direct_gap_eV": 3.61, "least_direct_gap_at": "zone-boundary point k = (0, 0, 1.5)", "band_gap_with_spin_orbit_eV": 3.04, "least_direct_gap_with_spin_orbit_eV": 3.41}, "structure": {"cell": {"a": 5.663, "c": 14.912}, "sites": [["Bi", "3a", 0, 0, 0], ["Cd", "3a", 0, 0, 0.2191], ["Cd", "3a", 0, 0, 0.7314], ["Sb", "3a", 0, 0, 0.5125], ["O", "9b", 0.0121, 0.7299, 0.5994], ["O", "9b", 0.0492, 0.3489, 0.1119]], "relaxed_in": "r²SCAN", "starting_structure": "a calculated one from the Alexandria database"}, "ground_state": {"method": "r²SCAN", "program": "dft", "energy_above_hull_meV_per_atom": 25, "band_gap_eV": 2.57, "band_gap_with_spin_orbit_eV": 2.4, "magnetic_order": "none"}, "run_times": {"this_property": ["HSE06 single point with band energies, 2 runs (10 atoms): 16 s (3×3×3 k-mesh, bands at 2 k-points) and 28 s (4×4×4 k-mesh, bands at 1 k-point) on 16 vCPUs (AMD EPYC).", "HSE06+SOC single point with band energies (10 atoms, 3×3×3 k-mesh, bands at 2 k-points): 72 s on 16 vCPUs (AMD EPYC).", "Together these used 31 vCPU-minutes."]}}